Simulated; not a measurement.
{"formula": "Zr2Al4C5", "space_group": "R-3m", "property": "band gap", "method": {"name": "HSE06, without phonons or spin–orbit coupling", "program": "dft", "known_error": "In our tests HSE06 closed several narrow gaps, of up to 0.3 eV, and an optical one of 0.75 eV. A zero can also be false where the real crystal has a lower symmetry."}, "notes": ["The remaining notes are on the crystal's structure and ground state.", "A measured crystal that otherwise matches it is reported with a distortion to a lower symmetry, which the calculated one lacks."], "values": {"band_gap_eV": 0.0}, "structure": {"cell": {"a": 3.342, "c": 41.013}, "sites": [["Zr", "6c", 0, 0, 0.3665], ["Al", "6c", 0, 0, 0.0891], ["Al", "6c", 0, 0, 0.1891], ["C", "3a", 0, 0, 0], ["C", "6c", 0, 0, 0.1363], ["C", "6c", 0, 0, 0.2662]], "relaxed_in": "r²SCAN", "starting_structure": "a measured one from the Crystallography Open Database"}, "ground_state": {"method": "r²SCAN", "program": "dft", "energy_above_hull_meV_per_atom": 28, "band_gap_eV": 0.0, "magnetic_order": "none"}, "notes_on_the_results": {"notes": ["The remaining notes are on the crystal's structure and ground state.", "The crystal's relaxation began in space group R3m with 11 atoms in the primitive cell, and ended within 0.03 Å of the higher symmetry of space group R-3m."]}, "run_times": {"this_property": ["HSE06 single point with band energies (11 atoms, 128 k-points, bands at 1 k-point): 35 s on 16 vCPUs (AMD EPYC)."]}}